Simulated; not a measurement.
{"formula": "RbIBrF", "space_group": "R3m", "property": "band gap", "method": {"name": "HSE06, without phonons or spin–orbit coupling, but for the values that name the coupling", "program": "dft", "known_error": "In our tests on 150 semiconductors to which it gave 1 to 4 eV, HSE06 missed the measured gap by 0.3 eV on average, and was up to about 1 eV too narrow in ionic ones."}, "notes": ["The change that spin–orbit coupling makes to the gap is from HSE06 made self-consistent with it.", "In our tests on 16 gaps under 4 eV, HSE06 with the coupling was 0.2 eV narrower than measured on average, and it can be 1 eV narrower in an ionic crystal.", "Coordinates of k are in the reciprocal axes of the conventional cell."], "values": {"band_gap_eV": 2.94, "gap_type": "indirect", "valence_top_at": "Γ", "conduction_bottom_at": "zone-boundary point k = (0, 0, 1.5)", "least_direct_gap_eV": 3.0, "least_direct_gap_at": "zone-boundary point k = (0, 0, 1.5)", "band_gap_with_spin_orbit_eV": 2.67, "least_direct_gap_with_spin_orbit_eV": 2.72}, "structure": {"cell": {"a": 4.701, "c": 22.472}, "sites": [["Rb", "3a", 0, 0, 0], ["I", "3a", 0, 0, 0.4552], ["Br", "3a", 0, 0, 0.5719], ["F", "3a", 0, 0, 0.357]], "relaxed_in": "r²SCAN+rVV10", "starting_structure": "a calculated one from the Open Quantum Materials Database"}, "ground_state": {"method": "r²SCAN+rVV10", "program": "dft", "energy_above_hull_meV_per_atom": 79, "band_gap_eV": 2.09, "band_gap_with_spin_orbit_eV": 1.83, "magnetic_order": "none"}, "run_times": {"this_property": ["HSE06 single point with band energies, 2 runs (4 atoms, bands at 2 k-points): 8 s (36 k-points) and 13 s (64 k-points) on 16 vCPUs.", "HSE06+SOC single point with band energies (4 atoms, 36 k-points, bands at 2 k-points): 69 s on 16 vCPUs (Intel Xeon).", "Together these used 24 vCPU-minutes."]}}